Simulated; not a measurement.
{"compound": "Ru(C5H4Me)2", "formula": "C12H14Ru", "g_per_mol": 259.3, "ligands_with_charges_guessed_from_their_bond_lengths": {"C5H4Me": "Cc1cc[cH-]c1, bound by 5 C in the start"}, "crystal": "This packing is hypothetical. The start is the measured structure of Fe(C5H4Me)2 (at 173 K, Foucher et al., 1995, doi:10.1107/S0108270195003155; COD 2003893), with its Fe replaced by Ru. A real crystal of the compound, if there is one, may pack or join in another way, which would probably make it less volatile. As it's used here, it's in P2_1/c and is made of molecules, with 4 C12H14Ru in a primitive cell.", "method": "Plane-wave PAW DFT in VASP 6.6.1, at 520 eV, without spin–orbit coupling. rev-vdW-DF2 relaxed the crystal, with its cell and in its starting symmetry unless a mode at Γ proved clearly unstable, and the free molecule. r²SCAN-D4, r²SCAN+rVV10 and, in all but the dearest crystals, PBE0-D4 are single points on those structures. The compound is taken to stay this crystal and to evaporate whole: melting, other crystal forms, the loss of a ligand and decomposition weren't calculated, so a value doesn't show that it can be sublimed. Each molecule is in a cube that keeps it over 9 Å from its images, with a dipole correction. The crystal's k-mesh is 2×2×2 for its energies, in a primitive cell of 7.6×11.0×12.0 Å, and repeats over at least 10.5 Å for its relaxation. PBE0's exact exchange is cut off at 7 Å in both phases. No larger or smaller molecule was tried in the vapour. Every method shares rev-vdW-DF2's harmonic vibrations. The crystal has no thermal expansion or disorder, which overstates the entropy of sublimation and the pressure. The gas is ideal, with one conformer and any mirror image. Above its melting point the real pressure is the liquid's, which is lower. The vibrations come from finite differences, of 0.015 Å in the gas and 0.015 Å in the crystal, in a cell of 216 atoms at one k-point, with Phonopy and no dipole–dipole correction. Imaginary modes count as real, and none as under 8 cm⁻¹. By our own approximation, each group that can turn has a weak further spring, so that its entropy tends to a free rotor's and doesn't grow without limit.", "known_errors": ["In a check against measurements, rev-vdW-DF2 met our marks for enthalpies and temperatures, but missed our mark for changes between like compounds. They're mostly halides, carbonyls, cyclopentadienyls and β-diketonates, with no amide or alkoxide. Some vibrations, single points and gases' shapes were redone after its first scores.", "On 69 measured crystals the enthalpy's mean error was 13% in rev-vdW-DF2, 13% in r²SCAN-D4, 19% in r²SCAN+rVV10 and 11% in PBE0-D4, with biases of +8%, +3%, +17% and +3%. Part of that is the measurements', as two of one compound differ by 13% on average, in the 39 that have several. In rev-vdW-DF2 the change between 92 like pairs was off by 14 kJ/mol (81% of its mean size), with the right sign in 40 of the 53 changes of 10 kJ/mol or more.", "On 29, the kelvins at which a measured pressure is reached were off by 8%, 12%, 8% and 12%, in that order of methods, and the pressures by a mean 1.0, 1.6, 1.0 and 1.7 powers of ten. For the 16 metal-organics, hypothetical packings included, log10 of the calculated pressure over the measured one averaged +1.2, +1.9, +0.1 and +2.4, and 9 M(acac)3's entropies of sublimation were 12 to 20% too high, which r²SCAN+rVV10's high enthalpies offset.", "Hypothetical packings were off by 24% in 25 enthalpies and 15% in 6 temperatures, in rev-vdW-DF2. The worst temperature, ZrBr4's, was off by -44%.", "A second DFT program, our DFT code, repeated 44 early crystals' static energies on the same structures. It differed by a mean 1.5% in r²SCAN+rVV10, but was always lower in rev-vdW-DF2: by 4 to 7% for compounds with carbon, and by up to 18% for halides.", "In small crystals, 680 eV (six tested) or finer grids (five) moved the static energies by 0.6% at most. Another 3 Å on the least vacuum and the mesh's least repeat (eleven) moved them by up to 0.3%, or 2% in SbI3. A larger cell for the vibrations moved six crystals' entropies by up to 1.6%, and their lowest optical modes by up to 7%, but in 39 whose first cell had forces of over 0.04 eV/Å it moved the entropy by up to 6%, and in 17 of those a low mode by 10 to 58%. ", "For a random 30 early molecules of over 35 atoms, a longer search of the gas's shapes, from another seed, gained at most 0.6 kJ/mol (0.3% of the static energy). "], "spin": {"net_unpaired_electrons": "0", "about": "No other spin of the crystal's own molecule was calculated."}, "sublimation": [{"change": "Ru(C5H4Me)2, crystal → Ru(C5H4Me)2, gas", "static_energy_kJ_per_mol": {"rev-vdW-DF2": 93.8, "r²SCAN-D4": 85.3, "r²SCAN+rVV10": 99.0, "PBE0-D4": 83.4, "range": "15.6 kJ/mol, 17% of their mean size"}, "enthalpy_at_298_K_kJ_per_mol": {"rev-vdW-DF2": 88.7, "r²SCAN-D4": 80.2, "r²SCAN+rVV10": 93.9, "PBE0-D4": 78.3, "range": "15.6 kJ/mol, 18% of their mean size"}, "entropy_at_298_K_and_1_bar_J_per_mol_K": 200, "zero_point_change_kJ_per_mol": -3.1}], "vapour_pressure_over_the_crystal": {"°C": [25, 75, 125], "log10_Pa": {"r²SCAN-D4": [1.4, 3.4, 4.9], "r²SCAN+rVV10": [-1.0, 1.4, 3.1], "PBE0-D4": [1.7, 3.7, 5.2]}, "K_at_which_it_is_133_Pa_(1_Torr)": {"rev-vdW-DF2": 348, "r²SCAN-D4": 314, "r²SCAN+rVV10": 368, "PBE0-D4": 307, "range": "61 K, 18% of their mean size"}}, "parts_of_the_first_static_energy_kJ_per_mol": {"parting_the_rigid_molecules_in_rev-vdW-DF2": 95.1, "their_relaxing_in_the_gas_in_rev-vdW-DF2": -1.3, "the_D4_term_of_r²SCAN-D4": 54.5, "the_D4_term_of_PBE0-D4": 91.2}, "in_rev-vdW-DF2": {"mean_bonds_Å": {"relaxed_crystal": {"Ru–C": 2.184}, "gas": {"Ru–C": 2.184}}, "crystal": {"density_g_per_cm3": 1.764, "short_contacts_between_molecules_Å": {"C···H": 2.7, "H···H": 2.18, "C···C": 3.49, "Ru···C": 4.33}, "lowest_optical_modes_at_Γ_cm-1": "26 39 41 41 42 45 51 57 57 58 60 61", "space_group": "P2_1/c", "hall_symbol": "-P 2ybc", "cell_Å_and_degrees": [11.987, 7.632, 10.987, 90.0, 103.67, 90.0], "fractional_sites": "Ru 0.2993 0.0241 0.5871; C 0.1419 0.0904 0.7941; C 0.0767 0.7539 0.5357; C 0.3560 0.2931 0.6313; C 0.4286 0.1766 0.7178; C 0.3155 0.9409 0.4016; C 0.3782 0.8221 0.4943; C 0.2409 0.2735 0.6469; C 0.3582 0.0848 0.7859; C 0.1968 0.9340 0.4061; C 0.2976 0.7426 0.5558; C 0.2416 0.1444 0.7427; C 0.1850 0.8111 0.5019; H 0.1393 0.1692 0.8777; H 0.0600 0.1101 0.7246; H 0.1486 0.9513 0.8219; H 0.0934 0.7183 0.6356; H 0.0105 0.8569 0.5173; H 0.0400 0.6374 0.4806; H 0.3832 0.3807 0.5656; H 0.5207 0.1617 0.7291; H 0.3517 0.0241 0.3402; H 0.4706 0.7997 0.5154; H 0.1659 0.3462 0.5968; H 0.3868 0.9852 0.8576; H 0.1274 0.0091 0.3469; H 0.3166 0.6467 0.6312"}, "gas": {"Ru(C5H4Me)2": {"search": "The learned potential OrbMol-v2 relaxed 24 shaken starts, with any groups turned, and no other isomer tried. DFT relaxed the shape that it has in the crystal's start, and the potential's lowest. They ended within 0.3 kJ/mol. One ring was then turned halfway to its next atom and it was relaxed again, which gained under 0.3 kJ/mol, if anything.", "ligand_atoms_at_bonding_distance": "Ru has 10 C", "dipole_D": 0.55, "symmetry_within_0.3_Å": {"symmetry_number": 2}, "lowest_modes_cm-1": "25 105 136 158 170 173 244 302 304 344 381 394", "structure_Å": "Ru -0.065 -0.052 -0.305; C 1.598 -1.110 2.359; C -0.603 1.902 2.317; C 1.368 -1.273 -1.415; C 0.248 -2.087 -1.039; C -0.779 1.664 -1.456; C -1.899 0.850 -1.080; C 1.985 -0.790 -0.212; C 0.178 -2.103 0.394; C -0.148 2.127 -0.253; C -1.955 0.814 0.354; C 1.252 -1.300 0.916; C -0.871 1.604 0.876; H 2.288 -1.898 2.707; H 2.089 -0.139 2.525; H 0.699 -1.149 2.992; H -0.922 1.069 2.961; H 0.468 2.079 2.495; H -1.150 2.804 2.642; H 1.696 -1.064 -2.431; H -0.424 -2.604 -1.719; H -0.468 1.894 -2.472; H -2.587 0.354 -1.760; H 2.866 -0.154 -0.156; H -0.555 -2.640 0.993; H 0.725 2.775 -0.197; H -2.697 0.289 0.952"}}}, "run_times": ["r²SCAN single point on a molecule, to choose its spin, in VASP (27 atoms): 51 s on 16 vCPUs (AMD EPYC).", "rev-vdW-DF2 relaxation of a crystal and its cell in VASP (108 atoms): 540 s on 16 vCPUs (Intel Xeon).", "rev-vdW-DF2 force constants of a crystal by finite differences in VASP, 4 runs (216 atoms): 2,480 to 3,285 s each on 32 vCPUs (AMD EPYC).", "phonons and free energies from the force constants, in Phonopy (108 atoms): 4 s on 4 vCPUs (AMD EPYC).", "single points on a crystal, up to r²SCAN+rVV10, in VASP (108 atoms): 286 s on 16 vCPUs (AMD EPYC).", "single points on a crystal, up to PBE0, in VASP (108 atoms): 3,241 s on 16 vCPUs (AMD EPYC).", "rev-vdW-DF2 single point on a molecule in its crystal's shape, in VASP (27 atoms): 71 s on 16 vCPUs (AMD EPYC).", "a search of a molecule's shapes, with the learned potential OrbMol-v2 (27 atoms): 61 s on 8 vCPUs (Intel Xeon).", "rev-vdW-DF2 relaxation of a molecule in VASP, 3 runs (27 atoms): 679 to 934 s each on 16 vCPUs (AMD EPYC, Intel Xeon).", "rev-vdW-DF2 force constants of a molecule by finite differences in VASP, 2 runs (27 atoms): 1,593 to 1,778 s each on 16 vCPUs (AMD EPYC).", "single points on a molecule, up to r²SCAN+rVV10, in VASP (27 atoms): 195 s on 16 vCPUs (AMD EPYC).", "single points on a molecule, up to PBE0, in VASP (27 atoms): 199 s on 16 vCPUs (AMD EPYC)."]}